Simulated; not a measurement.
{"step": "SiH3SiH2SiH2* → SiH2SiH2* + SiH3*", "face": "C49-TiSi₂(021)", "about": "Part of a network of reactions for the thermal atomic layer deposition of TiSi2 on itself. The slab was cut from the crystal at rev-vdW-DF2's lattice (a = 3.537, b = 13.585, c = 3.572 Å), and is 8.6 Å thick, with its lowest 56% of atoms held and Si outermost. In rev-vdW-DF2 it had the lowest surface energy, by only 0.1%, of 34 endings of 9 low-index faces that aren't polar, each in its smallest cell, at chemical potentials midway between those of the film's equilibria with its two neighbouring solids. In rev-vdW-DF2's tests of this slab with Cl, CO and an adatom, a finer k-mesh than the energies' moved an energy of adsorption by up to 0.010 eV (0.7%), a wider cell (where the site was the same) by 0.01 eV (0.8%), and more held layers by 0.04 eV (3.3%), where the percentages are of those energies' mean size. By rev-vdW-DF2's static energies this ending would take up more Si even at the film's Si-poor limit, so a lone fragment here binds to a face that would probably be partly covered. The solid TiSi2 of a cycle's reactions is the usual form, against which this one's static energy is -0.015 eV an atom in rev-vdW-DF2. The film is taken to be this form of the crystal, though it may grow in another, or be amorphous.", "method": "Plane-wave PAW DFT in our DFT code. rev-vdW-DF2 made the structures and vibrations, from starts that learned potentials proposed, and r²SCAN+rVV10, optB88-vdW and RPBE are single points on those structures. optB88-vdW is close kin to rev-vdW-DF2, so their agreement shows little, and RPBE has no dispersion, so it binds large fragments too weakly. A star marks what is adsorbed. Each fragment is alone in its cell on a clean face, where a film that grows is crowded and rough. Energies are electronic, with no zero-point energy unless they say so. The slab is Ti30Si60, with its lowest 50 atoms held, in a cell of 1.36 nm² by 27.5 Å, with a dipole correction. Its k-mesh is 2×2 shifted for structures and 3×3 for energies, which are extrapolated from a Gaussian smearing of 0.2 eV. Each energy had a search for lower electronic states. rev-vdW-DF2's also tested for a magnet, and the other methods have spin only where it found one. Reactants and products are each at their lowest found, and apart, from runs that aren't among those timed here.", "search": "The learned potential PET-MAD began 36 scans and 80 guesses with the bonds half made, and refined the lowest.", "known_errors": ["Against 9 binding energies of H, O and small molecules on Ru, Rh and Ir, derived from measurements, the mean absolute error was 0.33 eV (29% of the mean size) in rev-vdW-DF2, 0.49 (43%) in r²SCAN+rVV10, 0.33 (29%) in optB88-vdW and 0.29 (25%) in RPBE. In rev-vdW-DF2, all of them were too strong. RPBE's error is mostly that of NH₃ and two alkanes, which it binds too weakly or not at all. In rev-vdW-DF2, 7 differences between them of over 0.2 eV (0.61 on average) were 25% off, and 100% had the right sign. So rev-vdW-DF2 missed our pass mark (0.2 eV and 25%, with differences under 50% off and 85% right in sign). Trends between faces are barely tested. No measured case had a halogen, a precursor or a large ligand, or was on Mo or a compound.", "A random 162 steps were searched again on PET-MAD alone, about three times as hard and from another seed. In rev-vdW-DF2 its top was over 0.1 eV lower (about 14% of a typical barrier) in 24, and that much higher in 11. Only 10 of the lower ones were converged saddles that lead to the products, and those were at most 0.5 eV lower.", "As a test of the program alone, VASP made r²SCAN+rVV10 single points on the same structures for 1099 steps of smaller fragments without spin. Its barriers differed from our DFT code's by a mean 0.004 eV (0.6% of their mean size), and by at most 0.03."], "outcome": "Its barrier is unknown, which doesn't show that the step is slow. The search with the potential found no path from these reactants to these products.", "reaction_energy_eV": {"rev-vdW-DF2": -1.41, "r²SCAN+rVV10": -1.56, "optB88-vdW": -1.28, "RPBE": -1.23, "range": "0.33 eV, 24% of their mean size (0.28 eV without RPBE)", "signs": "agree"}, "run_times": ["a search for a fragment's poses with the learned potential PET-MAD (100 atoms): 496 s on 16 vCPUs (Intel Xeon).", "a search for a step's saddles with the learned potential PET-MAD (100 atoms): 4,849 s on 16 vCPUs (Intel Xeon)."]}